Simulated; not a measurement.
{"formula": "C11H12NO5P", "space_group": "P2_1", "property": "orbital make-up of the electronic states", "method": {"name": "r²SCAN+rVV10, with Löwdin's projections of the states", "program": "our DFT code", "known_error": "In our tests on 61 crystals, our DFT code and VASP agreed within 0.05 eV on a centre and 1 point on a share nine times in ten, but another choice of orbitals often changes a share by 10 to 60% of itself, and typically moves a centre by 0.1 eV, or by 0.3 for an early metal's d and 0.7 for a metal's p."}, "notes": ["Our DFT code projects the states on free atoms' orbitals, made orthogonal by Löwdin's method, and our own script averages over energy, so counts and shares are approximate.", "A shell's centre is the mean energy of the middle 80% of its filled states, over all its element's atoms, and its marks are the means around their 10% and 90% points. Its count includes its share of the bonds, so a formally empty shell has one too.", "Energies are from the valence-band top, and states are counted down to −12 eV. A shell may have gaps between its marks, so its centre is a mean and needn't be a level. Weight in a distant band can pull a mark far out, and the centre too.", "The shares of the highest filled and the lowest empty state are means over any states that are degenerate with them. Those within 0.3 eV can differ, since a flatter band nearby can outweigh that state.", "The rest of the states lies in shells that aren't named, such as most elements' outer s, or in no orbital, as between the atoms.", "The remaining notes are on the crystal's structure and ground state.", "In a crystal of molecules, the gap in r²SCAN+rVV10 was typically 35 to 45% narrower than by G₀W₀ in our tests."], "caution": "Some of these results are doubtful; see the notes after them.", "values": {"filled_shells": {"C 2p": {"electrons_per_atom": 2.7, "centre_eV": -4.74, "lower_mark_eV": -9.2, "upper_mark_eV": -0.8}, "H 1s": {"electrons_per_atom": 0.7, "centre_eV": -5.18, "lower_mark_eV": -10.4, "upper_mark_eV": -1.3}, "P 3p": {"electrons_per_atom": 1.9, "centre_eV": -2.99, "lower_mark_eV": -8.8, "upper_mark_eV": -0.1}, "O 2p": {"electrons_per_atom": 4.6, "centre_eV": -3.54, "lower_mark_eV": -8.1, "upper_mark_eV": -0.6}, "N 2p": {"electrons_per_atom": 3.6, "centre_eV": -2.81, "lower_mark_eV": -8.7, "upper_mark_eV": 0.0}}, "shares_within_0.3_eV_of_the_valence_band_top_percent": {"O 2p": 27, "N 2p": 24, "C 2p": 19, "P 3p": 10, "H 1s": 6, "the rest": 14}, "shares_within_0.3_eV_of_the_conduction_band_bottom_percent": {"C 2p": 61, "N 2p": 19, "O 2p": 16, "H 1s": 1, "the rest": 4}, "shares_of_the_highest_filled_state_percent": {"N 2p": 33, "C 2p": 25, "O 2p": 12, "P 3p": 11, "H 1s": 4, "the rest": 15}, "shares_of_the_lowest_empty_state_percent": {"C 2p": 60, "N 2p": 18, "O 2p": 16, "H 1s": 1, "the rest": 4}}, "structure": {"cell": {"a": 6.138, "b": 10.006, "c": 9.225, "beta": 99.51}, "sites": [["C", "2a", 0.0069, 0, 0.4059], ["C", "2a", 0.0929, 0.1356, 0.3639], ["C", "2a", 0.0992, 0.7118, 0.7226], ["C", "2a", 0.0949, 0.0593, 0.8512], ["C", "2a", 0.127, 0.5945, 0.1845], ["C", "2a", 0.1865, 0.7259, 0.1601], ["C", "2a", 0.1697, 0.2839, 0.9332], ["C", "2a", 0.189, 0.2068, 0.5067], ["C", "2a", 0.1802, 0.9238, 0.8249], ["C", "2a", 0.2458, 0.1563, 0.9113], ["C", "2a", 0.2739, 0.114, 0.2699], ["H", "2a", 0.0762, 0.4464, 0.6906], ["H", "2a", 0.0625, 0.22, 0.576], ["H", "2a", 0.1075, 0.5131, 0.5159], ["H", "2a", 0.1629, 0.66, 0.8255], ["H", "2a", 0.2336, 0.7229, 0.6596], ["H", "2a", 0.2508, 0.5223, 0.2305], ["H", "2a", 0.2093, 0.054, 0.1734], ["H", "2a", 0.2588, 0.3034, 0.4845], ["H", "2a", 0.2841, 0.3607, 0.9818], ["H", "2a", 0.3571, 0.7576, 0.1901], ["H", "2a", 0.3364, 0.2094, 0.2366], ["H", "2a", 0.4189, 0.1311, 0.941], ["P", "2a", 0.4303, 0.9888, 0.5136], ["O", "2a", 0.0225, 0.8424, 0.7567], ["O", "2a", 0.1884, 0.9176, 0.4753], ["O", "2a", 0.3656, 0.1271, 0.5889], ["O", "2a", 0.3724, 0.8913, 0.8575], ["O", "2a", 0.4605, 0.042, 0.3515], ["N", "2a", 0.0427, 0.8194, 0.1021]], "relaxed_in": "r²SCAN+rVV10", "starting_structure": "a measured one from the Crystallography Open Database"}, "ground_state": {"method": "r²SCAN+rVV10", "program": "our DFT code", "energy_above_hull_meV_per_atom": 305, "magnetic_order": "none"}, "notes_on_the_results": {"notes": ["What a shell has below the lowest energy that is counted, as in the 2s bands of N, O and F, is left out, so its count can be short. That limit may run through a band here, so the marks and centres of H 1s may depend on it.", "The remaining notes are on the crystal's structure and ground state.", "Its volume ends 9% smaller than in the measured structure from which it began. The calculation leaves out thermal and zero-point expansion."]}, "run_times": {"this_property": ["Our DFT code, r²SCAN+rVV10 single point with density of states (60 atoms, 36 k-points, 324-point k-mesh for the density of states): 5.6 min on 16 vCPUs (Intel Xeon)."]}}